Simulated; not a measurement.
{"formula": "Sr2IrIn8", "space_group": "P4/mmm", "property": "surface energy and work function", "of": {"face": "(1 0 1)", "terminations": ["In, with In at 0.52 Å and Sr at 0.87 Å beneath it as cut", "In, with Sr at 0.35 Å beneath it as cut"]}, "method": {"name": "r²SCAN on a slab", "program": "dft", "known_error": "In our r²SCAN tests, work functions were 0.2 eV too low on average and up to 0.7 (37 faces of 16 crystals), and five elements' mean surface energies within 21% of measurement; compounds' are untested."}, "notes": ["The surface stress is rough: in our test on one face of a metal, it went from 0.8 to 1.9 N/m with the mesh and the thickness.", "The cut breaks 17.3 In–In (2.93 to 3.44 Å), 15.7 Sr–In (3.33 to 3.41 Å) and 3.1 Ir–In (2.79 Å) bonds per nm², for the two new faces together.", "The slab's two sides differ, so its energy and stress are their means, and any pair of numbers is in the order of the terminations.", "The slab is bare and stoichiometric. A learned potential (PET-OMat) chose its cut and starting positions, from which r²SCAN relaxed it, with its middle held. A reconstruction may have been missed, and no other thickness was tried.", "The values leave out spin–orbit coupling."], "structure": {"cell": {"a": 4.753, "c": 12.507}, "sites": [["Sr", "2g", 0, 0, 0.3043], ["Ir", "1a", 0, 0, 0], ["In", "2e", 0, 0.5, 0.5], ["In", "2h", 0.5, 0.5, 0.3006], ["In", "4i", 0, 0.5, 0.1173]], "relaxed_in": "r²SCAN", "starting_structure": "a calculated one from the Alexandria database", "slab": {"atoms": 33, "thickness_A": 13.3, "surface_cell": {"a": 4.75, "b": 13.38, "gamma": 90.0}}}, "values": {"mean_surface_energy_J_per_m2": 0.74, "work_function_eV": [3.54, 3.04], "mean_tensile_surface_stress_averaged_over_directions_N_per_m": 0.8, "outer_atoms_move_out_from_slab_middle_A": [{"In": -0.29}, {"In": -0.04}]}, "ground_state": {"method": "r²SCAN", "program": "dft", "energy_above_hull_meV_per_atom": 57, "magnetic_order": "none"}, "notes_on_the_results": {"notes": ["Another cut of this face gives 0.68 J/m²."]}, "run_times": {"this_property": ["The learned potential PET-OMat, first guess at the structure, which DFT may not use (11 atoms): 8 s on 4 vCPUs (AMD EPYC).", "The learned potential PET-OMat, screening and relaxations of candidate slabs, 3 runs (at most 112 atoms): from 25 s (1 face) to 5.9 min (13 faces) on 16 vCPUs (AMD EPYC), summing to 7.5 min.", "r²SCAN relaxation in a fixed cell, 4 runs (cell with vacuum): from 18 s (11 atoms, 64 k-points, 4 steps) to 2.0 min (33 atoms, 24 k-points, 8 steps) on 16 vCPUs, summing to 4.4 min.", "r²SCAN single point (11 atoms, 144 k-points, cell with vacuum): 60 s on 4 vCPUs (Intel Xeon).", "r²SCAN single point, 7 runs: from 11 s (11 atoms, 840 k-points) to 3.1 min (66 atoms, 30 k-points, cell with vacuum) on 16 vCPUs, summing to 9.3 min.", "Together these used 5.7 vCPU-hours.", "These runs were for 4 cuts of its faces together."]}}